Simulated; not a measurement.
{"material": "amorphous In₃₂Zn₃₀Ga₂₂Ge₁₆ oxide", "family": "amorphous oxide semiconductors", "design": {"base": "In", "second": "Zn", "second_percent": 30, "third": "Ge", "third_percent": 16, "fourth": "Ga", "fourth_percent": 22}, "nominal_atomic_percent": {"Ga": 9.05, "Ge": 6.58, "In": 13.17, "O": 58.85, "Zn": 12.35}, "method": "One cell of this glass, which learned potentials quenched from the melt and DFT then relaxed. One cell's values scatter about the glass's. Springs kept the hot anions from pairing. So fast a quench leaves more disorder than a real glass has, and the composition may really crystallise or unmix. VASP then calculated the cells in r²SCAN+rVV10 at one k-point, without spin. A cell counts as relaxed if no force is over 0.15 eV/Å. A learned potential proposes how the ions follow a strain or a field, and directions in which it slides are pinned. That can leave one cell's modulus a fifth too high. The moduli are Voigt's averages, an upper bound. Neighbours are counted within 1.32 times the cation's usual distance to its three nearest anions, and their means are over the cations. The mean bond length averages each kind of bond's median. The formation energy is from the elements' crystals and molecules, whose runs had their own cutoff and k-meshes, with no correction. The electrons' responses are plain r²SCAN's. ε∞ is from our DFT code, by perturbation theory on a 3×3×3 mesh, with the cells as VASP had relaxed them. The ions' part of κ is VASP's, with Born charges from a finite field at one k-point. The spectrum is VASP's, of independent electrons on a 3×3×3 mesh, with the empty bands raised by HSE06's shift. Tauc's line is fitted where α is 30,000 to 200,000 per cm, and no gap is given where it ends well below the cells' lowest transitions. The index is at 633 nm, from our DFT code's ε∞, with that spectrum's dispersion.", "check_against_measurements": {"summary": "Against measurements on dense films and bulk glasses of oxides and oxynitrides, this method's mean error, and its root-mean-square error in a change, were: density 1% low and 5% (45 cases); Young's modulus 18% low and 21% (29 cases); index 1% high and 3% (34 cases); dielectric constant κ 3% low and 37% (76 cases); Tauc gap 13% low and 23% (31 cases, and 1 with no value). Over amorphous materials of all sorts, they were 1% high and 2% for 50 bond lengths, and 1% high and 13% for 53 coordination numbers. No formation energy or thermal conductivity was compared. Those cases had ε∞ from VASP's finite field at one k-point, so the index and κ with our DFT code's ε∞ haven't been compared with measurements.", "properties": {"density": {"bar": "met", "least_change_taken_as_resolved": "12%"}, "Young's modulus": {"bar": "missed, with an error in a change of 21% (23% among films), against a bar of 11% and 64% for predicting no change", "least_change_taken_as_resolved": "26%"}, "refractive index": {"bar": "missed, with an error in a change of 4.1% among films, against a bar of 3.5% and 19% for predicting no change", "least_change_taken_as_resolved": "7%"}, "dielectric constant κ": {"bar": "missed, with an error in a change of 37% (45% among films), against a bar of 15% and 90% for predicting no change", "least_change_taken_as_resolved": "57%"}, "mean bond length": {"bar": "missed, with an error in a change of 2.7% among films, against a bar of 2% and 22% for predicting no change", "least_change_taken_as_resolved": "4%"}, "mean coordination number": {"bar": "missed, with an error in a change of 13% (15% among films), against a bar of 10% and 69% for predicting no change", "least_change_taken_as_resolved": "17%"}}}, "atoms_in_the_cell": {"Ga": 9, "Ge": 6, "In": 13, "O": 57, "Zn": 12}, "density_g_per_cm3": 5.801, "youngs_modulus_gpa": 91.368, "mean_coordination": 4.875, "mean_bond_length_angstrom": 2.003, "formation_energy_ev_per_atom": -1.788, "static_dielectric_constant": 14.474, "refractive_index": 2.024, "bulk_modulus_gpa": 93.069, "shear_modulus_gpa": 34.185, "electronic_dielectric_constant": 3.931, "hse06_gap_between_levels_at_gamma_ev": 2.646, "failures": [], "structure_from_the_learned_potential": {"cubic_cell_side_angstrom": 10.693, "positions_angstrom": {"Ga": [[6.551, 10.583, 3.255], [9.692, 5.169, 5.301], [2.337, 7.064, 2.382], [2.336, 2.802, 9.135], [2.132, 8.887, 8.846], [8.927, 1.354, 1.642], [9.755, 3.94, 2.357], [4.795, 3.227, 5.907], [6.603, 7.556, 3.042]], "Ge": [[5.729, 1.628, 1.058], [9.697, 9.548, 7.484], [1.61, 10.438, 3.928], [7.544, 5.864, 0.703], [7.108, 0.288, 6.197], [7.806, 3.44, 6.659]], "In": [[4.954, 5.905, 7.07], [2.028, 4.86, 4.783], [7.972, 9.338, 0.262], [4.366, 9.273, 0.883], [2.186, 0.612, 6.72], [4.606, 4.657, 2.529], [4.156, 8.271, 5.013], [1.605, 2.582, 1.815], [0.296, 0.732, 9.763], [4.842, 0.547, 9.072], [8.353, 6.422, 8.509], [5.591, 3.731, 9.499], [3.102, 6.185, 10.003]], "O": [[7.145, 0.451, 1.361], [1.277, 9.72, 10.26], [2.743, 8.804, 2.063], [5.555, 9.078, 2.644], [1.146, 1.827, 8.09], [8.52, 2.689, 8.048], [0.025, 4.883, 3.689], [9.146, 10.184, 9.083], [0.739, 9.703, 7.5], [4.062, 7.775, 7.017], [4.089, 2.485, 8.642], [1.88, 1.856, 10.65], [6.037, 9.415, 10.076], [4.371, 0.629, 0.509], [0.306, 4.033, 0.98], [1.492, 7.15, 8.984], [8.876, 10.637, 6.292], [8.385, 5.163, 6.757], [8.088, 3.033, 2.182], [2.926, 6.655, 4.07], [6.861, 1.994, 5.733], [3.295, 10.233, 8.14], [2.402, 0.793, 2.769], [0.594, 5.177, 6.233], [9.98, 5.365, 9.278], [9.144, 7.934, 7.21], [5.55, 3.94, 4.273], [0.45, 9.265, 3.368], [2.027, 4.565, 9.259], [6.078, 3.931, 7.152], [5.524, 1.457, 2.944], [3.732, 8.205, 9.886], [6.536, 0.142, 7.821], [8.877, 6.688, 4.561], [3.793, 1.725, 5.708], [5.158, 3.339, 0.986], [7.449, 4.684, 10.096], [6.205, 6.135, 1.845], [0.808, 0.837, 5.094], [8.326, 0.549, 3.645], [6.41, 1.848, 10.013], [6.618, 7.156, 7.571], [5.941, 7.159, 4.694], [0.594, 7.126, 1.634], [10.41, 2.068, 2.713], [4.887, 5.617, 9.165], [8.161, 8.291, 2.385], [2.837, 9.839, 5.034], [9.339, 1.866, 10.504], [8.879, 3.342, 5.14], [3.279, 5.832, 1.375], [9.659, 10.261, 1.208], [6.268, 9.98, 5.044], [2.863, 3.549, 3.262], [3.582, 4.611, 6.201], [7.952, 7.293, 10.421], [8.974, 5.589, 1.642]], "Zn": [[3.767, 1.712, 3.8], [7.072, 2.855, 3.787], [0.166, 5.814, 0.256], [0.83, 9.156, 1.295], [9.283, 3.62, 9.725], [9.312, 9.67, 3.163], [7.614, 7.324, 5.861], [9.794, 6.906, 2.91], [7.95, 1.108, 9.038], [5.317, 8.306, 8.589], [0.872, 5.577, 8.031], [9.811, 1.636, 4.63]]}}, "structure_relaxed_by_dft": {"cubic_cell_side_angstrom": 10.678, "positions_angstrom": {"Ga": [[6.529, 10.564, 3.246], [9.673, 5.167, 5.284], [2.328, 7.066, 2.39], [2.341, 2.803, 9.102], [2.136, 8.872, 8.837], [8.915, 1.347, 1.635], [9.74, 3.936, 2.339], [4.791, 3.211, 5.911], [6.595, 7.533, 3.046]], "Ge": [[5.728, 1.642, 1.059], [9.686, 9.514, 7.476], [1.614, 10.402, 3.904], [7.532, 5.849, 0.696], [7.093, 0.273, 6.19], [7.798, 3.431, 6.649]], "In": [[4.953, 5.906, 7.048], [2.028, 4.855, 4.777], [7.959, 9.327, 0.262], [4.333, 9.277, 0.895], [2.191, 0.607, 6.697], [4.602, 4.659, 2.544], [4.159, 8.269, 5.02], [1.604, 2.586, 1.804], [0.303, 0.732, 9.735], [4.84, 0.536, 9.067], [8.337, 6.407, 8.496], [5.586, 3.728, 9.474], [3.104, 6.175, 9.998]], "O": [[7.138, 0.441, 1.362], [1.291, 9.719, 10.255], [2.72, 8.824, 2.098], [5.527, 9.051, 2.648], [1.136, 1.83, 8.057], [8.53, 2.672, 8.03], [0.038, 4.882, 3.674], [9.128, 10.144, 9.076], [0.746, 9.689, 7.492], [4.035, 7.766, 7.022], [4.095, 2.475, 8.603], [1.882, 1.857, 10.623], [6.021, 9.406, 10.076], [4.361, 0.642, 0.515], [0.306, 4.027, 0.951], [1.459, 7.142, 9.009], [8.863, 10.596, 6.277], [8.376, 5.157, 6.746], [8.06, 3.03, 2.151], [2.929, 6.651, 4.078], [6.842, 1.985, 5.741], [3.29, 10.224, 8.13], [2.394, 0.791, 2.745], [0.594, 5.174, 6.221], [9.969, 5.36, 9.252], [9.15, 7.895, 7.185], [5.556, 3.942, 4.278], [0.43, 9.221, 3.391], [2.027, 4.568, 9.241], [6.076, 3.933, 7.155], [5.518, 1.466, 2.942], [3.717, 8.192, 9.893], [6.53, 0.126, 7.82], [8.845, 6.678, 4.534], [3.791, 1.708, 5.695], [5.139, 3.353, 0.981], [7.445, 4.678, 10.061], [6.192, 6.118, 1.841], [0.811, 0.829, 5.074], [8.301, 0.56, 3.659], [6.407, 1.85, 9.999], [6.609, 7.157, 7.568], [5.924, 7.127, 4.7], [0.594, 7.124, 1.62], [10.394, 2.067, 2.702], [4.883, 5.619, 9.148], [8.143, 8.296, 2.387], [2.834, 9.823, 5.033], [9.33, 1.853, 10.478], [8.86, 3.334, 5.118], [3.291, 5.843, 1.384], [9.653, 10.24, 1.216], [6.235, 9.953, 5.042], [2.86, 3.544, 3.259], [3.576, 4.606, 6.193], [7.938, 7.288, 10.405], [8.963, 5.584, 1.64]], "Zn": [[3.756, 1.714, 3.784], [7.074, 2.853, 3.783], [0.191, 5.817, 0.23], [0.802, 9.155, 1.293], [9.296, 3.611, 9.705], [9.289, 9.662, 3.193], [7.598, 7.313, 5.854], [9.791, 6.903, 2.9], [7.945, 1.105, 9.027], [5.314, 8.279, 8.601], [0.872, 5.59, 8.009], [9.807, 1.636, 4.626]]}}, "run_times": ["r²SCAN response to a field in our DFT code, 4 runs (97 to 102 atoms): 26 to 33 s each on one H100."]}